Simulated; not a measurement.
{"formula": "KSnAs", "space_group": "P6_3mc", "property": "Mössbauer parameters", "of": {"nucleus": "119Sn"}, "method": {"name": "r²SCAN+rVV10", "program": "dft", "known_error": "In our tests its isomer shifts missed 27 measured ones by 0.12 mm/s on average, and its splittings were typically a quarter off, and too large for tin(II)."}, "notes": ["The parameters are for atoms at rest. Velocities are for the γ ray of 23.87 keV. The splitting has the sign of eQVzz, for the excited level's tabulated quadrupole moment Q of −132 mb (Stone, IAEA, INDC(NDS)-0833, 2021).", "The isomer shift is against CaSnO₃ or SnO₂, from the density at the nucleus by a straight line that is fitted to the measured shifts of 27 sites. How well it ranks similar crystals hasn't been tested.", "Spin–orbit coupling is left out, which can move the gradients at and beside Sn. In our tests it moved some heavy elements' by next to nothing, and Bi's in Bi₂Se₃ by over half."], "caution": "The crystal's structure or ground state is in some doubt; see the notes after the results.", "values": {"sites": {"Sn": {"isomer_shift_mm_per_s": 2.36, "quadrupole_splitting_mm_per_s": 1.4, "Vzz_1e21_V_per_m2": -16.9, "asymmetry": 0, "Vzz_axis": "along c"}}}, "structure": {"cell": {"a": 4.115, "c": 12.682}, "sites": [["K", "2b", "1/3", "2/3", 0], ["Sn", "2a", 0, 0, 0.2181], ["As", "2b", "1/3", "2/3", 0.3221]], "relaxed_in": "r²SCAN+rVV10", "starting_structure": "a measured one from the Crystallography Open Database"}, "ground_state": {"method": "r²SCAN+rVV10", "program": "dft", "energy_above_hull_meV_per_atom": 0, "magnetic_order": "none"}, "notes_on_the_results": {"notes": ["By Löwdin's projections, Sn's valence shell holds 1.59 s and 2.46 p electrons, of which the p orbital along the axis of Vzz holds 1.07 electrons, and the two across it 0.70 each on average. These counts move charge from anions to cations, so they compare only between sites with like neighbours, and to about 0.03 electron. In our tests such counts followed large changes of a gradient, but not always those of about 10%. In a few test crystals an s electron was worth about +3.6 mm/s of shift, and a p electron −0.4.", "The remaining notes are on the crystal's structure and ground state.", "At its size, the gap in r²SCAN+rVV10 is typically 20 to 40% too narrow, by our tests, and can be under half the real one."]}, "run_times": {"this_property": ["r²SCAN+rVV10 single point with electric field gradients (6 atoms, 243 k-points): 11 s on 4 vCPUs (AMD EPYC).", "r²SCAN+rVV10 single point (6 atoms, 243 k-points): 13 s on 4 vCPUs (AMD EPYC).", "Together these used 96 vCPU-seconds."]}}